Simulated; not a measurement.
{"formula": "BaSn5", "space_group": "P6/mmm", "property": "relaxed structure and ground state", "method": {"name": "PBEsol", "program": "dft", "in_general": "The crystal is relaxed with density functional theory in a plane-wave PAW code, using PBEsol, a GGA functional, with spin. DFT starts from a learned potential's guess (PET-MAD or PET-OMat) where that lies near the starting structure, and from the starting structure too where the guess goes far. A few collinear magnetic orders are tried wherever a moment survives, and the relaxation keeps the starting symmetry unless such an order lowers it. All this is at 0 K, for perfectly ordered crystals, without zero-point energy, spin–orbit coupling, a Hubbard U or long-range dispersion forces."}, "values": {"volume_Å3_per_atom": 28.95, "density_g_per_cm3": 6.99, "formation_energy_eV_per_atom": -0.357, "band_gap_eV": 0.0, "magnetic_order": "none"}, "structure": {"cell": {"a": 5.331, "c": 7.057}, "sites": [["Ba", "1a", 0, 0, 0], ["Sn", "1b", 0, 0, 0.5], ["Sn", "4h", "1/3", "2/3", 0.2895]], "relaxed_in": "PBEsol", "starting_structure": "a calculated one from the Materials Project", "before_relaxation": {"space_group": "P6/mmm", "cell": {"a": 5.387, "c": 7.313}, "sites": [["Ba", "1a", 0, 0, 0], ["Sn", "1b", 0, 0, 0.5], ["Sn", "4h", "1/3", "2/3", 0.296]]}}, "notes_on_the_results": {"notes": ["Relaxed BaSn₅: space group P6/mmm, 6 atoms in the primitive cell, 28.95 Å³ per atom, 6.99 g/cm³", "Neighbours: Ba has 14 Sn (2 at 3.53 and 12 at 3.69 Å). Sn1 has 12 Sn at 3.42 Å and 2 Ba at 3.53 Å. Sn2 has 7 Sn (1 at 2.97, 3 at 3.08 and 3 at 3.42 Å) and 3 Ba at 3.69 Å.", "Formation energy: −0.357 eV per atom, from bcc Ba (space group Im-3m) and white Sn (space group I4_1/amd; PBEsol puts this form 26 meV per atom lower than grey Sn).", "Magnetism: no moments survive from a start with parallel spins.", "Band gap (PBEsol): none, so it is a metal. The density of states at the Fermi level, averaged over about 0.1 eV, is 0.46 per eV per atom."]}, "run_times": {"this_calculation": ["PBEsol single point, 4 runs (6 atoms): from 3 s (245 k-points, light settings) to 11 s (700 k-points) on 4 vCPUs, summing to 28 s.", "PBEsol relaxation, 2 runs (6 atoms): 5 s (245 k-points, 5 steps) and 14 s (700 k-points, 4 steps) on 4 vCPUs.", "PBEsol single point with band energies (6 atoms, 384 k-points, bands at 132 k-points): 22 s on 4 vCPUs (AMD EPYC).", "Together these used 4.6 vCPU-minutes."]}}